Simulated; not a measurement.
{"formula": "Zr4Al3", "space_group": "P6/mmm", "property": "vacancy", "of": {"defect": "Zr vacancy", "site": ["Zr", "2e", 0, 0, 0.2391], "charge": 0}, "method": {"name": "r²SCAN supercell, relaxed in a fixed cell", "program": "dft", "known_error": "In 25 pure metals the vacancy's energy was 0.3 eV from the measured one on average and up to 1.1 eV off; no alloy or metallic compound was checked, and of magnetic compounds only two oxides, whose O vacancies were 0.3 and 0.9 eV too high."}, "notes": ["It is in a supercell of 56 atoms that repeats every 10.8 Å.", "In the compound the chemical potential of Zr is at most its element's, and wherever it is lower, the vacancy costs less by as much.", "An element's sites are numbered in the order in which the structure lists them."], "caution": "Some of these results are doubtful; see the notes after them.", "structure": {"cell": {"a": 5.441, "c": 5.392}, "sites": [["Zr", "2c", "1/3", "2/3", 0], ["Zr", "2e", 0, 0, 0.2391], ["Al", "3g", 0.5, 0, 0.5]], "relaxed_in": "r²SCAN", "starting_structure": "a calculated one from the Materials Project"}, "values": {"formation_energy_with_its_atom_put_in_its_element_eV": 2.61, "the_same_with_no_atom_moved_eV": 3.18, "element_as": "ω-Zr (space group P6/mmm, lower in r²SCAN than its usual form)", "change_of_net_moment_muB": null}, "ground_state": {"method": "r²SCAN", "program": "dft", "energy_above_hull_meV_per_atom": 0, "magnetic_order": "none"}, "notes_on_the_results": {"notes": ["Of the sites that DFT relaxed, the cheapest is Zr2.", "Relaxing moves the nearest atoms: 2 Zr by 0.34 Å inwards on average; 6 Al by 0.01 Å outwards.", "A learned potential (PET-OMat) gave DFT its first guess, and found no other low minimum by pushing the atoms around this vacancy. From the undistorted crystal, DFT reached the same energy. A further site was relaxed only with that potential, which puts Zr1 higher, though it can misrank them.", "It came out with a moment of 1.8 μB, which isn't settled, since r²SCAN gives false moments to some non-magnetic metals."]}, "run_times": {"this_property": ["The learned potential PET-OMat, relaxations of a supercell with a vacancy (55 atoms, 2 defect positions): 41 s on 16 vCPUs (AMD EPYC).", "r²SCAN relaxation in a fixed cell, 5 runs (3×3×3 k-mesh): from 29 s (56 atoms, 4 steps) to 2.3 min (55 atoms, spin-polarised, 6 steps) on 16 vCPUs (AMD EPYC), summing to 5.9 min.", "r²SCAN single point, 7 runs (55 atoms, spin-polarised): from 71 s (3×3×3 k-mesh) to 3.4 min (162 k-points) on 16 vCPUs (AMD EPYC), summing to 11 min.", "r²SCAN single point, 2 runs (7 atoms): 6 s (6×6×6 k-mesh) and 11 s (1,296 k-points) on 4 vCPUs (AMD EPYC).", "Together these used 4.7 vCPU-hours.", "Its runs, timed or not, include those on the perfect crystal, but not any shared ones behind its element's energy."]}}